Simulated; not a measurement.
{"formula": "NaFeVSe3", "space_group": "P2_1/m", "property": "electric field gradients and quadrupole couplings", "method": {"name": "r²SCAN", "program": "dft", "known_error": "In our tests on 74 crystals, none a known magnet or with a U, 83 quadrupole couplings lay typically 10% from the measured ones, but small ones can be far off, and in four salts with nearly degenerate d orbitals Fe's Mössbauer splittings were mostly 1.6 to 3 times too large."}, "notes": ["The gradients are for atoms at rest. Vzz is the tensor's principal value of largest size. A coupling is the size of eQVzz/h, for the isotope's tabulated quadrupole moment Q (Stone, IAEA, INDC(NDS)-0833, 2021). A site's number counts its element's sites in the structure's order.", "The gradients are those of the magnetic state, whose order, uneven filling of the orbitals or slight distortion can give a site a gradient or an asymmetry that the structure's symmetry forbids. Where it makes a site's atoms differ, the largest is given. An NQR line leaves out the hyperfine field of that order, which would split it.", "The remaining notes are on the crystal's structure and ground state.", "Without a U, r²SCAN can turn an insulating sulfide or selenide with moments into a metal, as r²SCAN did GaV₄S₈ in our tests, though most such metals had no gap in HSE06 either.", "r²SCAN can give a metal moments that are too large, or that the real one lacks, and can choose the wrong order."], "caution": "Some of these results are doubtful; see the notes after them.", "values": {"sites": {"Na": {"Vzz_1e21_V_per_m2": 0.57, "asymmetry": 0.17, "Vzz_axis": "at 84° to its shortest bond (to Se)", "isotope": "23Na", "quadrupole_coupling_size_MHz": 1.45, "highest_NQR_line_MHz": 0.726}, "Fe": {"Vzz_1e21_V_per_m2": -1.59, "asymmetry": 0.27}, "V": {"Vzz_1e21_V_per_m2": -4.84, "asymmetry": 0.41, "isotope": "51V", "quadrupole_coupling_size_MHz": 6.08, "highest_NQR_line_MHz": 1.28}, "Se1": {"Vzz_1e21_V_per_m2": 1.51, "asymmetry": 0.55}, "Se2": {"Vzz_1e21_V_per_m2": 3.45, "asymmetry": 0.73}, "Se3": {"Vzz_1e21_V_per_m2": -5.74, "asymmetry": 0.27}}}, "structure": {"cell": {"a": 7.822, "b": 3.657, "c": 9.291, "beta": 109.07}, "sites": [["Na", "2e", 0.2639, 0.25, 0.2398], ["Fe", "2e", 0.4176, 0.25, 0.9015], ["V", "2e", 0.8167, 0.25, 0.3377], ["Se", "2e", 0.4049, 0.25, 0.6433], ["Se", "2e", 0.7584, 0.25, 0.0424], ["Se", "2e", 0.9429, 0.25, 0.6326]], "relaxed_in": "r²SCAN", "starting_structure": "a calculated one from the Alexandria database"}, "ground_state": {"method": "r²SCAN", "program": "dft", "energy_above_hull_meV_per_atom": 19, "magnetic_order": "ferrimagnetic", "kind_of_order_is_decided_in_this_method": false}, "notes_on_the_results": {"notes": ["At Fe, V, Se1, Se2 and Se3, a coarser mesh of k-points may change the gradient by up to a quarter, or by 0.04 × 10²¹ V/m² where it is small.", "The remaining notes are on the crystal's structure and ground state.", "The magnetic order is undecided, since the lowest states are too close to rank with confidence."]}, "run_times": {"this_property": ["r²SCAN single point with electric field gradients, 2 runs (12 atoms, spin-polarised): 2.1 min (360 k-points) and 3.5 min (756 k-points) on 16 vCPUs (Intel Xeon)."]}}